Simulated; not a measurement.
{"formula": "Y3CoAl3Sn2", "space_group": "P-62m", "property": "Mössbauer parameters", "of": {"nucleus": "119Sn"}, "method": {"name": "r²SCAN", "program": "dft", "known_error": "In our tests its isomer shifts missed 27 measured ones by 0.12 mm/s on average, and its splittings were typically a quarter off, and too large for tin(II)."}, "notes": ["The parameters are for atoms at rest. Velocities are for the γ ray of 23.87 keV. The splitting has the sign of eQVzz, for the excited level's tabulated quadrupole moment Q of −132 mb (Stone, IAEA, INDC(NDS)-0833, 2021).", "The hyperfine field rests on the calculated magnetic order, leaves out its orbital and dipolar parts, and isn't given as a value. At Sb in Pd₂MnSb it was 15% too large (Phys. Rev. C 13, OSTI 7362589).", "The isomer shift is against CaSnO₃ or SnO₂, from the density at the nucleus by a straight line that is fitted to the measured shifts of 27 sites. How well it ranks similar crystals hasn't been tested.", "Spin–orbit coupling is left out, which can move the gradients at and beside Sn. In our tests it moved some heavy elements' by next to nothing, and Bi's in Bi₂Se₃ by over half.", "The gradients are those of the magnetic state, whose order, uneven filling of the orbitals or slight distortion can give a site a gradient or an asymmetry that the structure's symmetry forbids.", "The remaining notes are on the crystal's structure and ground state.", "r²SCAN puts the magnetic metals Cr, Fe and Co too low in energy beside many of their compounds, so one that has been made can seem unstable, most of all where that element is among its competing phases."], "caution": "The crystal's structure or ground state is in some doubt; see the notes after the results.", "structure": {"cell": {"a": 7.214, "c": 4.272}, "sites": [["Y", "3f", 0.3834, 0, 0], ["Co", "1a", 0, 0, 0], ["Al", "3g", 0.7842, 0, 0.5], ["Sn", "2d", "1/3", "2/3", 0.5]], "relaxed_in": "r²SCAN", "starting_structure": "a calculated one from the Alexandria database"}, "values": {"sites": {"Sn": {"isomer_shift_mm_per_s": 1.78, "quadrupole_splitting_mm_per_s": 1.27, "Vzz_1e21_V_per_m2": -15.3, "asymmetry": 0, "Vzz_axis": "along c", "contact_hyperfine_field_T": null}}}, "ground_state": {"method": "r²SCAN", "program": "dft", "energy_above_hull_meV_per_atom": 57, "magnetic_order": "antiferromagnetic", "kind_of_order_is_decided_in_this_method": false}, "notes_on_the_results": {"notes": ["At Sn the calculation gives a contact hyperfine field of zero.", "By Löwdin's projections, Sn's valence shell holds 1.25 s and 3.11 p electrons, of which the p orbital along the axis of Vzz holds 1.17 electrons, and the two across it 0.97 each on average. These counts move charge from anions to cations, so they compare only between sites with like neighbours, and to about 0.03 electron. In our tests an imbalance of under 0.2 electron followed the gradient poorly. In a few test crystals an s electron was worth about +3.6 mm/s of shift, and a p electron −0.4.", "The remaining notes are on the crystal's structure and ground state.", "The magnetic order is undecided, since the lowest states are too close to rank with confidence. DFT often gives a metal weak moments that the real one lacks, so this one's may not be real."]}, "run_times": {"this_property": ["r²SCAN single point with electric field gradients, 2 runs (18 atoms, spin-polarised): 42 s (294 k-points) and 64 s (648 k-points) on 16 vCPUs (AMD EPYC).", "r²SCAN single point (18 atoms, 294 k-points, spin-polarised): 37 s on 16 vCPUs (AMD EPYC).", "Together these used 38 vCPU-minutes."]}}